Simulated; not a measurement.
{"formula": "Y2AlSe", "space_group": "Cmcm", "property": "optical response and colour of a metal", "method": {"name": "r²SCAN", "program": "dft", "known_error": "In our tests on 21 metals, its reflectance near 633 nm missed the measured one by 4 percentage points in the median, but by 19 to 28 in copper, TiN and AuAl₂, and in an earlier test by 38 in VN."}, "notes": ["The spectrum is that of independent particles, without local fields or spin–orbit coupling. The free electrons' damping isn't calculated, but taken as 0.1 eV. The transitions between bands are smeared by 0.1 eV, and their lifetimes, which would smooth peaks and dips, are left out.", "A reflectance is a flat surface's at normal incidence, and the colour is that of its mirror reflection in daylight. They and ε are means over polarisations. The film is free-standing and has that mean ε, and the sunlight is AM1.5G. The sphere is far smaller than the wavelength, and a value for a range is a mean over photon energy.", "The lowest plasmon is taken as the first energy at which ε₁ rises through zero with an ε₂ under 2, or under 5 if that zero is sharp. The strongest peak of energy loss can lie far higher. Over 8 eV ε₁ often grazes zero, so the plasmon can be many eV wide, and another zero could have counted. Its energy hasn't been tested against measurement."], "structure": {"cell": {"a": 4.271, "b": 22.517, "c": 4.099}, "sites": [["Y", "4c", 0, 0.0669, 0.25], ["Y", "4c", 0, 0.3213, 0.25], ["Al", "4c", 0, 0.4619, 0.25], ["Se", "4c", 0, 0.1932, 0.25]], "relaxed_in": "r²SCAN", "starting_structure": "a calculated one from the Alexandria database"}, "values": {"unscreened_plasma_energy_of_free_electrons_eV": 3.0, "least_unscreened_plasma_energy_over_polarisations_eV": 2.29, "polarisation_of_plasmon_and_onset": "along c", "lowest_plasmon_eV": 14.83, "interband_onset_eV": null, "reflectance_percent": {"450 nm": 31, "550 nm": 41, "633 nm": 44, "650 nm": 44}, "permittivity_at_633_nm": {"ε1": -0.05, "ε2": 10}, "interband_ε2": {"0.5 eV": 36, "0.75 eV": 33, "1 eV": 28, "1.25 eV": 17, "1.5 eV": 13, "2 eV": 10, "3 eV": 6.2, "5 eV": 7.7}, "plasmonic_quality_−ε1/ε2_at_633_nm": 0.01, "colour_CIELAB": {"L*": 70, "a*": -2, "b*": 10, "C*": 11}, "sunlight_absorbed_by_an_opaque_piece_percent": 52, "daylight_through_a_10_nm_film_percent": 43, "width_of_hyperbolic_range_eV": 0.0, "absorption_of_a_small_sphere_in_water_um2_per_um3": {"400 to 700 nm": 26, "700 to 1350 nm": 9.2}, "mean_interband_ε2_from_800_to_2500_nm": 25}, "ground_state": {"method": "r²SCAN", "program": "dft", "energy_above_hull_meV_per_atom": 0, "magnetic_order": "none"}, "notes_on_the_results": {"notes": ["The free electrons' plasma energy is 3.00 eV (2.3 along a, 2.7 along b and 3.8 along c). The plasmon is given for light polarised along c, where the crystal conducts best. That polarisation's ε₁ first rises through zero at 0.70 eV, but with an ε₂ of 25 that is too damped to count as a plasmon. The lowest zero that is sharp, or has little loss, is the plasmon at 14.83 eV.", "Up to 8 eV, the mean ε₂ of the transitions between bands has a local peak of 8.0 at 5.7 eV. For light polarised along c, the ε₂ of the transitions between bands is already over 1 at 0.3 eV, the lowest energy that is looked at, so no onset is given. A clear window, in which it stays under 1 just above the plasmon, is looked for only where the plasmon lies under 5 eV.", "At 633 nm, by axis, ε is 3.2 + 11i along a, −1.9 + 12i along b and −1.4 + 8.6i along c. Depending on the polarisation, it reflects 39% along a, 49% along b and 44% along c, a contrast of 10 points.", "Between 0.5 and 5 eV, a small sphere of it in water absorbs with its most prominent peak at 2.64 eV, where its cross-section for each volume is 34 μm² per μm³ and ε is −1.0 + 6.8i for the polarisation that absorbs most. By 5 eV that cross-section has risen further, to 46. The sphere's plasmon needs ε₁ near −3.5 and a small ε₂.", "From 1.46 eV to 2.70 eV, ε₁ is negative for one polarisation and positive for another, and that is the widest of several such stretches. But to count as hyperbolic it has to be larger in size than ε₂ in both, and no such range is 0.05 eV wide. Within that stretch it comes nearest at 1.77 eV, where ε is 2.8 + 10i along a, −2.4 + 14i along b and −2.7 + 10i along c."]}, "run_times": {"this_property": ["r²SCAN single point with independent-particle optics (8 atoms, 280 k-points, 75 empty bands): 61 min on 4 vCPUs (AMD EPYC)."]}}